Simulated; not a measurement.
{"material": "amorphous SiO₂/largely crystalline HfO₂ with an oxide layer of 75% Ti and 25% Mg", "family": "dipole layers between amorphous silica and largely crystalline hafnia", "design": {"dopant": "Mg", "codopant": "Ti", "share": 75}, "added_cations_1e14_per_cm2": {"Mg": 1.81, "Ti": 5.44}, "method": "Learned potentials made this structure. NEP89 quenched the two films, and PET-MAD relaxed them, and then, with every mass set to 25 u, melted the middle of the stack at 5000 K, held it at 3200 K for 4.5 ps, cooled it to 1400 K in 9 ps and then to 100 K, and relaxed it. r²SCAN at 500 eV (PAW, Γ point, dipole correction) then relaxed it for up to 12 steps, towards 0.12 eV/Å. Atoms tagged 0 stayed where the potentials put them, and those tagged 2 moved as one body. The undoped stacks' and crystalline oxides' values were calculated beforehand in the DFT code, with the same PAW files. A threshold shift is the vacuum step of a blank, which is the same stack with a layer of HfO₂, less this stack's.", "check_against_measurements": "This method missed its check: for six elements, differences between mean shifts were 0.32 V off, where 0.25 was allowed and predicting no change gives 0.44. That supports a large change's direction, and not its size. The other quantities are unchecked. Measured with Ti alone, in other stacks: about +0.25 V for 1 nm of its oxide (Maeng et al., Applied Physics Letters 96, 082905, 2010).", "limits": "There is no silicon channel, gate metal or fixed charge, and the layer was put at the interface by hand. The potentials have no explicit long-range electrostatics. PET-MAD's energies favour large dipoles more than r²SCAN's do, so it probably exaggerates differences between layers. The slab's free faces can set its gap. The melt's height is fixed by an assumed volume for each oxide, which the added thickness mostly repeats.", "note": "This is one small glass. Its step scatters from glass to glass by 0.6 to 1.2 V, depending on the layer, so only the mean of many is a prediction. A state's shares are as the DFT code divides it among the atoms, and another division would give other shares.", "zero_of_the_shifts": "The blank only adds HfO₂ to HfO₂, which should shift nothing, yet its vacuum step lies 0.26 ± 0.05 V from that of the stack with no layer, for an unknown cause. So the zero of these shifts is unsure by about that much, and those from the blank were mostly more negative than the measured ones. This layer's mean shift is negative from the blank and positive from the stack with no layer, so the calculation doesn't show which way it moves a threshold.", "threshold_shift_of_all_cells_V": {"mean": -0.209, "standard_error": 0.064, "cells": 125, "mean_from_the_stack_with_no_layer": 0.057}, "r2SCAN": {"vacuum_step_hafnia_less_silica_eV": -0.666, "slab_gap_eV": 3.505, "highest_filled_state_shares": {"Si": 0.0, "O": 0.95, "Hf": 0.05, "Mg": 0.0, "Ti": 0.0}, "lowest_empty_state_shares": {"Si": 0.01, "O": 0.19, "Hf": 0.01, "Mg": 0.0, "Ti": 0.78}, "threshold_shift_V": -1.426, "largest_force_left_eV_per_angstrom": 0.063, "dopants": {"Mg": {"effective_coordination_number": 4.58, "oxygen_bond_angstrom": 2.073, "share_of_its_oxygens_on_Si": 0.56, "share_of_its_oxygens_on_Hf": 0.33}, "Ti": {"effective_coordination_number": 4.37, "oxygen_bond_angstrom": 1.865, "share_of_its_oxygens_on_Si": 0.36, "share_of_its_oxygens_on_Hf": 0.52}}, "Si_O_Si_bridges": 43, "oxygens_on_one_Si": 10, "O_O_bonds": 0}, "structure_from_the_learned_potentials": {"cell_angstrom": [10.5, 10.5, 29.0], "elements": "Si O Si Si Si O O O O Si O O Si O O O O O Si O O Si O O Si Si O Si O Si O O O O Si O O Si O Si O O O Si Si O Si Si Si O Si O O O Si O O O O O O O O Si O O O O O Si O O O Hf Hf Hf Hf Hf Hf O Hf O Hf O O O O O Hf Hf O O O O Hf O O O Hf O O O O O Hf O O O O Hf Hf Hf Hf O O O O O O O O Hf O Hf O O O Hf O O O O Hf O O O O Hf O Hf O O Hf O Mg O Ti O O Ti Ti O O O Ti Mg O O O Ti O O O Ti O O", "tags": "1111011000111011111000110010011000100100011110010011110001100100001101111212212111112121222112222111121212112122121122111121122111221122222212221111111111111111111111", "positions_angstrom": [[9.791, 8.207, 12.002], [8.674, 8.521, 13.162], [5.741, 6.638, 11.189], [2.197, 7.105, 9.636], [8.864, 7.868, 6.568], [9.85, 1.892, 12.086], [1.342, 5.802, 10.187], [5.533, 2.681, 6.906], [7.373, 4.471, 6.266], [2.384, 2.802, 9.121], [2.393, 5.97, 12.577], [9.308, 3.716, 10.344], [5.32, 3.469, 14.678], [10.433, 10.126, 8.796], [4.776, 10.156, 10.907], [8.593, 1.211, 9.962], [9.046, 8.268, 10.539], [3.204, 1.574, 9.803], [7.957, 7.485, 9.629], [9.747, 3.645, 5.617], [7.304, 3.575, 8.71], [9.928, 2.061, 5.997], [4.372, 4.706, 15.111], [0.261, 9.511, 12.201], [4.35, 5.27, 9.025], [6.373, 3.944, 7.416], [2.29, 8.074, 10.922], [0.784, 9.171, 7.784], [3.167, 4.187, 8.906], [1.024, 5.593, 11.801], [0.73, 4.091, 12.324], [6.188, 0.344, 5.887], [8.029, 0.079, 7.732], [1.421, 7.861, 8.47], [0.892, 2.554, 11.799], [2.064, 2.247, 7.658], [4.922, 0.519, 8.239], [5.982, 2.301, 12.046], [10.311, 8.581, 6.647], [8.949, 4.845, 6.398], [3.718, 6.763, 9.105], [10.388, 6.7, 12.191], [6.806, 6.436, 12.413], [8.531, 4.526, 9.223], [4.644, 0.881, 9.83], [1.906, 10.106, 7.101], [2.13, 1.106, 6.524], [8.711, 2.41, 11.04], [5.07, 1.144, 6.739], [5.334, 5.141, 7.757], [5.076, 10.185, 12.563], [4.486, 7.318, 11.925], [5.524, 2.098, 10.502], [8.117, 5.901, 9.892], [7.746, 10.481, 6.126], [3.649, 1.097, 5.941], [9.071, 6.394, 5.893], [5.259, 5.267, 10.408], [5.054, 3.118, 13.092], [9.815, 1.931, 7.626], [0.899, 1.515, 5.526], [6.216, 0.848, 12.721], [9.45, 4.824, 7.955], [9.256, 0.728, 8.565], [8.181, 7.773, 8.053], [7.981, 8.925, 5.687], [2.452, 8.404, 13.489], [7.47, 2.905, 11.916], [8.751, 1.072, 5.409], [2.944, 7.468, 12.308], [6.43, 7.71, 10.14], [1.172, 2.81, 10.2], [1.96, 9.144, 19.637], [7.169, 9.23, 23.162], [5.446, 7.771, 18.353], [8.919, 6.646, 22.063], [5.416, 1.394, 22.06], [3.676, 4.998, 19.476], [5.416, 6.643, 22.064], [0.472, 3.677, 18.009], [7.13, 5.026, 19.367], [5.348, 3.829, 19.593], [9.282, 2.226, 18.116], [8.8, 3.808, 19.394], [1.915, 0.025, 23.531], [7.19, 6.473, 17.857], [0.172, 5.237, 21.583], [3.405, 3.761, 17.733], [0.168, 9.232, 23.162], [1.916, 6.644, 22.067], [0.164, 10.486, 21.578], [2.014, 1.155, 20.011], [2.014, 3.798, 19.873], [3.665, 10.482, 21.576], [0.168, 3.98, 23.164], [7.168, 2.507, 21.772], [1.915, 2.831, 23.588], [5.446, 6.393, 19.907], [8.854, 7.808, 18.038], [1.666, 3.967, 15.538], [8.855, 6.332, 19.95], [8.919, 8.081, 23.59], [9.148, 0.119, 17.644], [5.416, 0.022, 23.533], [7.256, 10.414, 19.351], [0.168, 7.763, 21.772], [1.732, 1.449, 12.561], [8.867, 5.643, 15.469], [8.915, 0.023, 23.537], [3.696, 10.287, 19.46], [8.918, 1.395, 22.062], [3.668, 9.23, 23.161], [0.168, 10.171, 19.382], [1.917, 8.084, 23.591], [5.486, 1.144, 19.782], [8.945, 9.043, 19.669], [7.169, 10.48, 21.577], [3.666, 7.756, 21.775], [7.18, 1.559, 17.875], [8.914, 8.391, 16.053], [0.641, 1.271, 18.055], [5.359, 2.478, 18.006], [0.167, 2.514, 21.769], [10.459, 4.735, 16.281], [10.077, 6.063, 17.835], [7.168, 7.757, 21.773], [8.914, 5.272, 23.534], [2.074, 7.659, 18.089], [8.98, 1.126, 19.942], [0.339, 8.698, 17.795], [5.417, 2.83, 23.586], [3.664, 5.23, 21.581], [0.04, 5.028, 19.521], [1.707, 6.306, 16.488], [7.165, 5.231, 21.578], [3.666, 2.507, 21.773], [5.415, 5.272, 23.536], [3.666, 3.979, 23.164], [8.919, 2.831, 23.59], [1.914, 1.396, 22.059], [1.845, 6.376, 19.704], [5.418, 8.082, 23.587], [7.168, 3.978, 23.162], [1.917, 5.274, 23.543], [7.509, 2.092, 15.667], [3.728, 0.049, 13.333], [7.05, 7.688, 13.719], [8.564, 0.541, 14.944], [6.432, 6.847, 15.235], [9.644, 9.987, 15.99], [2.048, 2.403, 18.593], [9.151, 3.089, 16.312], [6.885, 3.95, 14.769], [6.629, 4.146, 17.474], [2.972, 4.941, 16.261], [9.532, 0.206, 13.286], [5.883, 8.949, 13.264], [3.87, 6.287, 17.864], [5.378, 2.269, 15.801], [1.862, 10.171, 13.351], [7.019, 8.973, 17.91], [3.583, 1.314, 18.065], [0.671, 10.296, 14.735], [7.208, 5.371, 16.001], [3.744, 8.845, 17.848], [5.408, 9.138, 19.799]]}, "structure_after_r2SCAN": {"cell_angstrom": [10.5, 10.5, 29.0], "elements": "Si O Si Si Si O O O O Si O O Si O O O O O Si O O Si O O Si Si O Si O Si O O O O Si O O Si O Si O O O Si Si O Si Si Si O Si O O O Si O O O O O O O O Si O O O O O Si O O O Hf Hf Hf Hf Hf Hf O Hf O Hf O O O O O Hf Hf O O O O Hf O O O Hf O O O O O Hf O O O O Hf Hf Hf Hf O O O O O O O O Hf O Hf O O O Hf O O O O Hf O O O O Hf O Hf O O Hf O Mg O Ti O O Ti Ti O O O Ti Mg O O O Ti O O O Ti O O", "tags": "1111011000111011111000110010011000100100011110010011110001100100001101111212212111112121222112222111121212112122121122111121122111221122222212221111111111111111111111", "positions_angstrom": [[9.872, 8.322, 11.922], [8.744, 8.75, 13.038], [5.785, 6.65, 11.165], [2.221, 7.137, 9.639], [8.864, 7.868, 6.568], [9.928, 1.954, 12.049], [1.364, 5.857, 10.216], [5.533, 2.681, 6.906], [7.373, 4.471, 6.266], [2.384, 2.802, 9.121], [2.377, 6.085, 12.626], [9.379, 3.728, 10.276], [5.695, 3.815, 14.536], [10.433, 10.126, 8.796], [4.82, 10.214, 10.889], [8.624, 1.207, 9.973], [9.092, 8.293, 10.478], [3.194, 1.572, 9.802], [7.978, 7.492, 9.623], [9.747, 3.645, 5.617], [7.304, 3.575, 8.71], [9.928, 2.061, 5.997], [4.801, 5.108, 14.913], [0.379, 9.594, 12.091], [4.35, 5.27, 9.025], [6.373, 3.944, 7.416], [2.365, 8.126, 10.902], [0.784, 9.171, 7.784], [3.167, 4.187, 8.906], [1.033, 5.692, 11.822], [0.726, 4.187, 12.324], [6.188, 0.344, 5.887], [8.029, 0.079, 7.732], [1.421, 7.861, 8.47], [0.936, 2.668, 11.774], [2.064, 2.247, 7.658], [4.922, 0.519, 8.239], [6.058, 2.418, 11.972], [10.311, 8.581, 6.647], [8.949, 4.845, 6.398], [3.718, 6.763, 9.105], [10.401, 6.806, 12.194], [6.891, 6.501, 12.361], [8.529, 4.535, 9.216], [4.657, 0.93, 9.815], [1.906, 10.106, 7.101], [2.13, 1.106, 6.524], [8.789, 2.442, 10.998], [5.07, 1.144, 6.739], [5.334, 5.141, 7.757], [5.161, 10.317, 12.521], [4.533, 7.288, 11.926], [5.516, 2.177, 10.459], [8.124, 5.906, 9.897], [7.746, 10.481, 6.126], [3.649, 1.097, 5.941], [9.071, 6.394, 5.893], [5.288, 5.279, 10.391], [5.266, 3.344, 13.022], [9.815, 1.931, 7.626], [0.899, 1.515, 5.526], [6.306, 0.966, 12.644], [9.45, 4.824, 7.955], [9.256, 0.728, 8.565], [8.181, 7.773, 8.053], [7.981, 8.925, 5.687], [2.605, 8.56, 13.441], [7.547, 2.992, 11.815], [8.751, 1.072, 5.409], [3.008, 7.543, 12.302], [6.447, 7.733, 10.11], [1.178, 2.885, 10.175], [2.472, 9.524, 19.422], [7.676, 9.64, 22.939], [5.937, 8.153, 18.124], [9.426, 7.056, 21.84], [5.924, 1.804, 21.838], [4.162, 5.394, 19.267], [5.924, 7.054, 21.841], [0.952, 4.033, 17.789], [7.616, 5.4, 19.18], [5.835, 4.227, 19.395], [9.761, 2.608, 17.92], [9.293, 4.201, 19.188], [2.423, 0.435, 23.309], [7.684, 6.812, 17.666], [0.679, 5.648, 21.361], [3.888, 4.147, 17.542], [0.675, 9.643, 22.94], [2.424, 7.054, 21.845], [0.671, 10.897, 21.356], [2.494, 1.54, 19.789], [2.493, 4.185, 19.656], [4.173, 10.892, 21.354], [0.675, 4.391, 22.942], [7.676, 2.917, 21.55], [2.422, 3.241, 23.365], [5.938, 6.79, 19.684], [9.349, 8.136, 17.936], [2.128, 4.315, 15.348], [9.37, 6.735, 19.732], [9.426, 8.492, 23.367], [9.588, 0.483, 17.523], [5.924, 0.433, 23.31], [7.77, 10.785, 19.145], [0.676, 8.173, 21.55], [1.865, 1.603, 12.461], [9.296, 5.963, 15.219], [9.423, 0.434, 23.314], [4.191, 10.667, 19.242], [9.426, 1.805, 21.84], [4.175, 9.64, 22.938], [0.661, 10.551, 19.194], [2.424, 8.494, 23.368], [5.975, 1.536, 19.574], [9.438, 9.437, 19.531], [7.677, 10.89, 21.354], [4.174, 8.167, 21.552], [7.656, 1.936, 17.666], [9.352, 8.685, 15.93], [1.117, 1.627, 17.83], [5.831, 2.843, 17.848], [0.674, 2.925, 21.547], [10.913, 5.099, 16.059], [10.524, 6.384, 17.611], [7.676, 8.167, 21.551], [9.422, 5.683, 23.312], [2.576, 8.052, 17.88], [9.482, 1.534, 19.735], [0.793, 9.034, 17.657], [5.925, 3.241, 23.364], [4.171, 5.64, 21.358], [0.547, 5.39, 19.304], [2.153, 6.67, 16.303], [7.672, 5.641, 21.356], [4.174, 2.918, 21.551], [5.923, 5.682, 23.314], [4.173, 4.389, 22.942], [9.426, 3.242, 23.367], [2.422, 1.806, 21.836], [2.336, 6.764, 19.479], [5.925, 8.492, 23.365], [7.675, 4.389, 22.94], [2.424, 5.684, 23.321], [7.92, 2.456, 15.524], [3.851, 0.249, 13.317], [7.16, 7.84, 13.57], [8.806, 0.807, 14.837], [6.77, 7.162, 15.187], [9.959, 10.311, 15.869], [2.521, 2.782, 18.369], [9.598, 3.443, 16.102], [7.264, 4.292, 14.564], [7.137, 4.481, 17.283], [3.412, 5.312, 16.079], [9.609, 0.252, 13.166], [5.917, 9.043, 13.172], [4.347, 6.676, 17.657], [5.779, 2.648, 15.678], [2.019, 10.333, 13.213], [7.546, 9.316, 17.743], [4.058, 1.692, 17.858], [0.898, 10.541, 14.583], [7.67, 5.677, 15.845], [4.236, 9.238, 17.619], [5.897, 9.526, 19.566]]}, "run_times": ["melt and quench of 2 cells with the learned potential PET-MAD, 64 runs (166 atoms): 2,293 to 5,733 s each on 4 vCPUs (AMD EPYC, Intel Xeon).", "r²SCAN relaxation, 127 runs (166 atoms): 90 to 1,188 s each on 16 vCPUs (AMD EPYC, Intel Xeon).", "HSE06 single point, 4 runs (166 atoms): 429 to 590 s each on 16 vCPUs (AMD EPYC)."]}